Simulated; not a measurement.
{"formula": "BaMnMoO6", "space_group": "P312", "property": "lattice thermal conductivity", "of": {"temperature_K": 300}, "method": {"name": "harmonic phonons by finite displacements in r²SCAN+U", "program": "Our DFT code for the forces and phonopy 4.13 for the interpolation, with our own scripts for the force constants and sums", "known_error": "In our tests of r²SCAN, 11 of 136 crystals with a measured structure had an imaginary mode, and in 7 crystals whose lowest mode was at 20i to 73i cm⁻¹, VASP's lay within 9 cm⁻¹ of it."}, "notes": ["The remaining notes are on the crystal's structure and ground state.", "In our tests on oxides, the gap in r²SCAN with a U missed measured ones by 0.5 eV on average, and was about as often too wide as too narrow.", "r²SCAN+U can choose the wrong magnetic order, or give one to a crystal that really has none."], "caution": "Some of these results are doubtful; see the notes after them.", "values": {"conductivity_W_per_m_K": null}, "structure": {"cell": {"a": 5.116, "c": 5.709}, "sites": [["Ba", "1a", 0, 0, 0], ["Mn", "1d", "1/3", "2/3", 0.5], ["Mo", "1f", "2/3", "1/3", 0.5], ["O", "6l", 0.002, 0.3957, 0.311]], "relaxed_in": "r²SCAN+U (U = 1.7 eV on Mn and 2.7 eV on Mo)", "starting_structure": "a calculated one from the Alexandria database"}, "ground_state": {"method": "r²SCAN+U", "program": "our DFT code", "energy_above_hull_meV_per_atom": 80, "magnetic_order": "ferromagnetic", "kind_of_order_is_decided_in_this_method": false}, "notes_on_the_results": {"notes": ["No conductivity was calculated, since the Boltzmann equation needs every phonon to be real.", "There are imaginary modes at 1 of the 4 wavevectors that were calculated. The lowest calculated mode is 14i cm⁻¹ at L. It has 48% of its kinetic energy on Ba, 27% on O and 16% on Mo, and moves the atoms mostly perpendicular to c. O moves furthest. So the crystal would probably distort at 0 K, unless zero-point motion prevents it. Heat can make such a structure stable, which harmonic phonons can't show.", "The remaining notes are on the crystal's structure and ground state.", "The magnetic order is undecided, since the lowest states are too close to rank with confidence.", "The gap depends on the order: in r²SCAN+U and on the same k-points, another state, with opposed spins and no net moment, has a gap that is 0.08 eV wider."]}, "run_times": {"this_property": ["Our DFT code, r²SCAN+U single point (9 atoms, 192 k-points, spin-polarised): 27 s on 4 vCPUs (AMD EPYC).", "Our DFT code, r²SCAN+U single point, 46 runs (spin-polarised): from 8 s (9 atoms, 192 k-points) to 37 s (18 atoms, 96 k-points) on 16 vCPUs, summing to 15 min.", "Our DFT code, PBEsol+U single point, 2 runs (9 atoms, spin-polarised): 10 s (81 k-points) and 21 s (448 k-points) on 4 vCPUs (AMD EPYC).", "Our DFT code, PBEsol+U relaxation (9 atoms, 81 k-points, spin-polarised, 6 steps): 16 s on 4 vCPUs (AMD EPYC).", "Our DFT code, PBEsol+U single point with band energies, 3 runs (9 atoms, 448 k-points, spin-polarised): from 26 s (bands at 25 k-points) to 35 s (bands at 66 k-points) on 4 vCPUs (AMD EPYC), summing to 92 s.", "Our DFT code, PBEsol+U DFPT permittivity and Born charges with their ground state (9 atoms, 150 k-points, further k-points of its own for the field's response, spin-polarised): 21 s on 16 vCPUs (AMD EPYC).", "phonopy, phonon spectrum and thermal properties from given force constants (9 atoms): 2 s on 4 vCPUs (AMD EPYC).", "phonopy, phonon density of states from given force constants (9 atoms): 2 s on 4 vCPUs (AMD EPYC).", "Together these used 4.4 vCPU-hours."]}}